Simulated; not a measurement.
{"film": "amorphous In–Ga–Zn oxide (In:Ga:Zn = 2:1:1)", "defect": "one H in an oxygen vacancy", "method": "Plane-wave PAW DFT in VASP 6.6.1, with the potentials In_d, Ga_d_GW, Zn, O and H, at 450 eV, in a periodic amorphous cell of about 72 metal atoms, made self-consistent at the one k-point (¼, ¼, ¼). Each run begins with a rough one in PBEsol, which in a charged cell gives a BRMIX warning, as it starts from neutral atoms. Every run is a single point at a structure that r²SCAN relaxed in our DFT code, in a cell that a learned potential had quenched. A defect's structure is a minimum from a search about one site. It needn't be the lowest there, nor its charge the stable one. The cell has one defect for about 100 O, and a uniform background cancels any charge. Its O are matched to the perfect film's by the least movement, which also names any vacant site, and a distance from the defect is from the nearest of that site and its H. r²SCAN and LAK are meta-GGAs, and HSE06 is a screened hybrid. A quadrupole coupling, as NMR sees it, is C_Q = eQV_zz/h, where V_zz is the largest principal value in size of the electric field gradient at the nucleus, with the atoms at rest and no spin. η is that tensor's asymmetry, from 0 to 1, and near 1 the sign of C_Q means little. Q is 2.85783 for ²H, −25.58 for ¹⁷O, 772 for ¹¹⁵In, 107 for ⁷¹Ga and 122 for ⁶⁷Zn, in mb (Pyykkö, Mol. Phys. 116, 1328, 2018), the last good to 8%. The cores are frozen, so their polarisation is left out. The atoms described are any H, any hydroxyl's O, the nearest metal to any H on metal and, where electrons are trapped, the nearby metal or pair of metals whose spheres gain most s electrons in r²SCAN. Beside an H, those must also match the metals that hold the electrons in our DFT code. If that leaves no O or no metal, the most changed one is added, which is that within 4 Å whose 1s level the defect moves most, up or down. In, Ga and Zn count as bonded to O within 2.65, 2.35 and 2.5 Å, and to H within 2.45, 2.2 and 2.25, and H to O within 1.3.", "film's_making": "The film is modelled by 8 cubic, periodic and stoichiometric cells of 171 atoms, with no surface and no hydrogen of their own. A learned potential cooled each from a melt, at 10 K/ps from 1,900 to 700 K, at no pressure. r²SCAN relaxed the cells to zero pressure, though a cube keeps a shear stress of about 1 GPa, and aged them: it put a vacancy (neutral, and +2) or a proton at each O, or a hydride beside each metal atom, relaxed, undid that and relaxed again, and kept any form that was over 0.04 eV lower with no O–O or metal–metal bond. A wider search can still find lower ones. A sputtered or ALD film isn't made so, and its structure may differ.", "known_errors": "Against PySCF's r²SCAN with all electrons in 11 small molecules, the gradients at In, Ga and Zn were on average 10 to 12% too small with the usual potentials, and 2 to 4% with semicore ones, which free the next s and p shells. With either they were about 4% too small at O, and 3% too large at H. In four cells of amorphous InGaZnO₄, semicore potentials raised In's by 10%, Ga's by 9% and Zn's by 4%. No value here is corrected for that. In five defects' cells with the usual potentials, a cutoff of 600 eV or four k-points moved an element's in r²SCAN by under 1% on average. No larger cell was tried, and no second code has repeated a film.", "lab_check": "Against seven measured couplings of Zn, Ga and O in crystalline oxides and hydroxides, r²SCAN's median miss was 20%, which misses our bar of 15%, LAK's 20% and HSE06's 18%. r²SCAN's were 20 to 26% too small at three Ga, 43% at the one Zn, and up to 17% too large at three O. With semicore potentials, which we tried afterwards, its median miss was 18%. We found none at In or H, or in a film.", "series": "Quadrupole couplings: single H atoms in oxygen vacancies in amorphous In–Ga–Zn oxide (In:Ga:Zn = 2:1:1)", "cell": {"name": "cell 7, site 160", "atoms_with_no_defect": "In36 Ga18 Zn18 O99", "side_Å": 13.11, "film's_density_g/cm³": 6.1}, "charge": "−1", "hydrogen_is": "H on metal", "metals_about_the_vacant_site_in_the_perfect_film": "Ga2Zn", "atoms_within_4_Å_of_the_defect_or_described_below,_by_their_numbers_in_this_cell,_xyz_in_Å": "the vacant site: -0.47 -0.32 -0.01; H 170: 0.00 0.00 0.00; Ga 42: 1.21 -1.06 0.25; Ga 37: -1.32 1.00 0.67; O 141: -2.34 -0.56 -0.08; Zn 65: -1.66 -2.20 0.88; O 143: 0.26 -2.66 -0.05; O 123: 0.93 1.72 -1.51; O 101: 0.27 2.13 1.25; Ga 41: -2.17 -1.14 -1.80; O 130: 1.92 -0.56 1.85; O 127: -0.71 -1.78 2.47; O 139: 2.69 -0.73 -0.85; O 145: -1.74 0.45 -2.61; O 122: -2.51 0.75 2.09; O 147: -1.96 2.43 -0.35; O 168: -0.78 -2.01 -2.67; Ga 45: 0.75 3.12 -0.36; In 5: 2.34 1.54 2.09; Zn 62: 2.68 1.09 -2.02; In 6: -0.20 1.84 -3.23; Ga 46: 0.22 -3.45 -1.92; In 22: -1.88 -0.52 3.71; In 19: -3.97 -3.15 -0.29", "about_this_form": ["This form is a minimum in r²SCAN, but not in HSE06. Relaxing it in HSE06 in our DFT code led to another structure, with a move of 1.0 Å and a formation energy about 0.2 eV lower. All values here, HSE06's included, are at r²SCAN's structure.", "A wider search in r²SCAN has since found a lower form at this site and charge.", "Its H is bonded as at charge +1, and metals nearby trap the two further electrons. Except in Ga-rich films with no In, such forms nearly always lie over their site's form at +1 in HSE06, even with the Fermi level at the conduction edge."], "nuclei": [{"nucleus": "²H of atom 170", "is": "an H on metal", "neighbours_(and_how_many_O_each_metal_has)": "Ga at 1.63 Å (3 O), Ga at 1.79 Å (4 O); nearest O at 2.41 and 2.48 Å", "C_Q_MHz": {"r²SCAN": 0.093, "LAK": 0.096, "HSE06": 0.096}, "η": {"r²SCAN": 0.06, "LAK": 0.06, "HSE06": 0.07}}, {"nucleus": "¹⁷O of atom 143", "is": "the most changed O within 4 Å", "neighbours_(and_how_many_O_each_metal_has)": "Ga at 1.88 Å (3 O), Ga at 2.03 Å (5 O), Zn at 2.18 Å (3 O), In at 2.23 Å (5 O)", "from_the_defect_Å": 2.46, "in_the_perfect_film": "Ga at 1.90 Å (4 O), Ga at 2.01 Å (5 O), In at 2.15 Å (5 O), Zn at 2.27 Å (5 O)", "moved_from_there_Å": 0.2, "in_the_perfect_film_in_r²SCAN": {"C_Q_MHz": 4.3, "η": 0.39}, "C_Q_MHz": {"r²SCAN": -2.79, "LAK": -2.68, "HSE06": -2.95}, "η": {"r²SCAN": 0.88, "LAK": 0.85, "HSE06": 0.88}}, {"nucleus": "⁷¹Ga of atom 42", "is": "the nearest metal to an H on metal", "neighbours": "O at 1.82, 1.88 and 1.88 Å; H at 1.63 Å; nearest metal Zn at 3.15 Å", "from_the_defect_Å": 1.63, "in_the_perfect_film": "O at 1.83, 1.84, 1.85 and 1.90 Å; nearest metal Zn at 2.79 Å", "moved_from_there_Å": 0.09, "in_the_perfect_film_in_r²SCAN": {"C_Q_MHz": 19.2, "η": 0.64}, "C_Q_MHz": {"r²SCAN": -13.6, "LAK": -13.5, "HSE06": -14.2}, "η": {"r²SCAN": 0.82, "LAK": 0.82, "HSE06": 0.81}}, {"nucleus": "¹¹⁵In of atom 19", "is": "a metal with a share of the trapped electrons", "neighbours": "O at 2.10, 2.14 and 2.26 Å; nearest metal Zn at 2.76 Å", "from_the_defect_Å": 4.51, "in_the_perfect_film": "O at 2.02, 2.04, 2.11, 2.16 and 2.45 Å; nearest metal Ga at 3.09 Å", "moved_from_there_Å": 0.51, "s_electrons_gained_in_r²SCAN": 0.17, "in_the_perfect_film_in_r²SCAN": {"C_Q_MHz": -234, "η": 0.38}, "C_Q_MHz": {"r²SCAN": -323, "LAK": -333, "HSE06": -348}, "η": {"r²SCAN": 0.57, "LAK": 0.53, "HSE06": 0.53}}], "other_atoms_within_4_Å": {"columns": "the atom (and its neighbours), its distance from the defect in Å, C_Q in MHz in the perfect film in r²SCAN, the same here in r²SCAN, LAK and HSE06, and η here in r²SCAN", "rows": ["Ga 37 (4 O and 1 H, was 4 O) 1.71 23.9 -11.2 -11.1 -11.8 0.65", "O 141 (Ga2Zn, was InGaZn) 1.89 4.63 -3.35 -3.23 -3.52 0.47", "Zn 65 (3 O, was 5 O) 2.40 -36.3 -24.3 -24.9 -25.8 0.53", "O 123 (InGaZn) 2.47 5.23 5.21 4.93 5.33 0.47", "O 101 (In2Ga2) 2.49 2.08 1.89 1.83 1.93 0.78", "Ga 41 (4 O) 2.61 -24.0 -16.7 -16.8 -17.6 0.72", "O 130 (In2Ga) 2.72 5.35 4.99 4.64 5.22 0.20", "O 127 (In2Zn) 2.89 4.33 4.89 4.49 5.12 0.43", "O 139 (Ga2Zn2) 2.92 -3.18 -3.47 -3.35 -3.59 0.63", "O 145 (In2Ga2, was In2Ga) 3.00 5.60 4.71 4.45 4.87 0.20", "O 122 (In2Ga, was In2GaZn) 3.11 5.00 5.39 5.12 5.61 0.50", "O 147 (In2Ga) 3.14 4.59 4.67 4.37 4.89 0.58", "O 168 (Ga3) 3.17 5.86 5.78 5.44 6.01 0.48", "Ga 45 (4 O) 3.22 20.3 -17.5 -17.6 -18.4 0.69", "In 5 (5 O) 3.49 -345 -334 -331 -354 0.28", "Zn 62 (4 O) 3.53 30.3 31.3 31.9 31.7 0.06", "In 6 (5 O) 3.72 131 187 185 195 0.90", "Ga 46 (5 O) 3.74 -8.6 6.3 6.3 6.5 0.81", "In 22 (6 O) 3.98 140 -127 -125 -135 0.38"]}, "run_times": ["r²SCAN ground state, with core levels and field gradients, in VASP, 2 runs (171 atoms): 637 to 644 s each on 16 vCPUs (AMD EPYC, Intel Xeon).", "LAK ground state, with core levels and field gradients, in VASP (171 atoms): 943 s on 16 vCPUs (AMD EPYC).", "HSE06 ground state, with core levels and field gradients, in VASP (171 atoms): 2,835 s on 16 vCPUs (Intel Xeon)."]}